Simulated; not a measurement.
{"step": "Al(CH3)3* → Al(CH3)2* + CH3*", "covered_by": "(Cp)*, 6 in the cell, or 3.0 a nm²", "abbreviations": {"Cp": "cyclopentadienyl, C5H5"}, "face": "Al₃Sc(111)", "about": "Part of a network of reactions for the thermal atomic layer deposition of Al3Sc on itself. The slab was cut from the crystal at rev-vdW-DF2's lattice (a = 4.094 Å), and is 7.3 Å thick, with its lowest 50% of atoms held and Al and Sc outermost. In rev-vdW-DF2 it had the lowest surface energy of 9 endings of 5 low-index faces that aren't polar, each in its smallest cell, at chemical potentials midway between those of the film's equilibria with its two neighbouring solids. In rev-vdW-DF2's tests of this slab with Cl, CO and an adatom, a finer k-mesh than the energies' moved an energy of adsorption by up to 0.03 eV (2.3%), a wider cell (where the site was the same) by 0.04 eV (2.8%), and more held layers by 0.11 eV (7.6%), where the percentages are of those energies' mean size.", "method": "Plane-wave PAW DFT in our DFT code. rev-vdW-DF2 made the structures and vibrations, from starts that learned potentials proposed, and r²SCAN+rVV10, optB88-vdW and RPBE are single points on those structures. optB88-vdW is close kin to rev-vdW-DF2, so their agreement shows little. RPBE has no dispersion, so it binds large fragments too weakly, to the slab and to each other. A star marks what is adsorbed. Energies are electronic, with no zero-point energy unless they say so. PET-MAD ran with D3 dispersion. The slab is Al84Sc28, with its lowest 56 atoms held, in a cell of 2.03 nm² by 25 Å, with a dipole correction. Its k-mesh is 2×2 shifted for structures and 2×2 shifted for energies, which are extrapolated from a Gaussian smearing of 0.2 eV. Each energy had a search for lower electronic states. rev-vdW-DF2's also tested for a magnet, and the other methods have spin only where it found one. In a bond or a structure the slab's atoms are marked (s) and the layer's (l), and z is from the slab's highest atom under the layer alone. Atoms count as bonded within 1.22 times the sum of their covalent radii plus 0.1 Å, and hollows of different stacking aren't told apart. Wavenumbers are with the slab held still, so by the reduced mass the stretch of a bond to one of its atoms is too low, by up to about half where that atom is much the lighter. The layer is held still too, so the stretch of a heavy atom's bond to one of its light atoms can be several times too low. The layer's copies are spectators, and whatever the equation names is added to them. Every structure has that same count, which stay whole on the slab but are arranged anew, and its energy is taken against the layer alone, as its own search arranged it, which needn't be the lowest way. What is added can squeeze the spectators into the rest of a small cell, which can cost more than on a wide face at this coverage. Only a metal atom that is added, bare or in a complex, may bond to spectators, and not if one of its ligands is their like. Any other bond to one counts as another species, and so as another step. Whether such a layer would form, or last at a process's temperature, isn't tested here. Each reactant and product is at its lowest found, in a cell of its own with the whole layer. But Al(CH3)3* was sought by landing the free molecule, so a lower form may lie behind a barrier. A path may pass through such a form, and the values still count from the given one.", "the_layer_alone_in_rev-vdW-DF2": {"copies_by_their_bonds": {"C to 1 Sc (×5)": 6}, "it_rebuilds_the_face": "It moves atoms of the slab by up to about 1.3 Å."}, "search": "The learned potential PET-MAD began 18 scans and 40 guesses with the bonds half made, tried tops in 64 further arrangements of the spectators, and refined the lowest. DFT tried 4 of its lowest paths, and a lower one may exist. Moves between sites, of the spectators too, are taken to be faster than the step.", "known_errors": ["Against 15 barriers of small molecules on Ru, Rh, Ir and NiAl, derived from measurements (three are those of functionals that match molecular beams, one of them RPBE), the mean absolute error was 0.41 eV (46% of the mean size) in rev-vdW-DF2, 0.50 (55%) in r²SCAN+rVV10, 0.35 (39%) in optB88-vdW and 0.16 (18%) in RPBE. On average rev-vdW-DF2 put the 7 from the gas 0.56 eV (77%) too low, the 5 splittings on the surface 0.29 eV (31%) too low and the 3 recombinations 0.28 eV (22%) too high. In rev-vdW-DF2, 29 differences between them of over 0.2 eV (0.87 on average) were 58% off, and 86% had the right sign. So rev-vdW-DF2 missed our pass mark (0.2 eV and 25%, with differences under 50% off and 85% right in sign). RPBE met it. Trends between faces are barely tested. No measured case had a halogen, a precursor or a large ligand, or was on Mo or a silicide.", "In all 26 whole reactions that were checked against tabulated enthalpies (of metal halides, carbonyls and RuO₄), all four methods put the way from the gaseous precursor to the film too far uphill, by a mean 1.6 to 1.9 eV a molecule (47% to 57% of the mean size). Their spread doesn't show this error, and how it's shared among the steps is unknown.", "That check is of clean faces. Among spectators only two values were checked, water's binding among O on Ru and CO's barrier to burning among O on Rh (with 0.44 of a layer, against the measured 0.5), and the mean absolute error was 0.18 eV (20% of the mean size) in rev-vdW-DF2, 0.33 (37%) in r²SCAN+rVV10, 0.18 (21%) in optB88-vdW and 0.27 (30%) in RPBE. These are too few for a pass.", "A lower arrangement may exist. A fragment that is no step's reactant has seldom had such a start.", "Of 161 random states and tops on covered faces, a search twice as long from another seed found one lower by over 0.1 eV for 29 (18%), by 1.12 eV at most, and only a higher one for 25. It found one for 1 of the 2 that had none.", "In 14 random cases with no spin in the narrower cells, VASP's r²SCAN+rVV10 gave the saddles' heights over their two ends within 0.008 eV of this program's on average (1.0% of their mean size), and 0.04 eV at worst."], "outcome": "The top is a saddle that was converged on DFT's forces, with a negative curvature along its mode. DFT relaxations from its two sides gave the structures before and after it. Those could stop at 0.05 eV/Å, so either may be a shelf and no true minimum.", "top_above_the_reactants_eV": {"covered": {"rev-vdW-DF2": 0.68, "r²SCAN+rVV10": 0.63, "optB88-vdW": 0.76, "RPBE": 1.51, "range": "0.88 eV, 98% of their mean size (0.13 eV without RPBE)"}, "clean": {"rev-vdW-DF2": 0.21, "r²SCAN+rVV10": 0.16, "optB88-vdW": 0.25, "RPBE": 0.3}}, "top_above_the_free_molecule_eV": {"covered": {"rev-vdW-DF2": 0.13, "r²SCAN+rVV10": 0.03, "optB88-vdW": 0.06, "RPBE": 1.69, "range": "1.66 eV, 348% of their mean size (0.10 eV without RPBE)", "signs": "too near zero to tell"}, "clean": {"rev-vdW-DF2": -0.86, "r²SCAN+rVV10": -0.99, "optB88-vdW": -0.86, "RPBE": 0.1}}, "top_above_the_products_eV": {"covered": {"rev-vdW-DF2": 1.11, "r²SCAN+rVV10": 1.11, "optB88-vdW": 1.12, "RPBE": 1.22, "range": "0.11 eV, 10% of their mean size (0.01 eV without RPBE)"}, "clean": {"rev-vdW-DF2": 0.57, "r²SCAN+rVV10": 0.58, "optB88-vdW": 0.56, "RPBE": 0.58}}, "reaction_energy_eV": {"covered": {"rev-vdW-DF2": -0.43, "r²SCAN+rVV10": -0.48, "optB88-vdW": -0.37, "RPBE": 0.29, "range": "0.77 eV, 196% of their mean size (0.11 eV without RPBE)", "signs": "differ, but only by RPBE's"}, "clean": {"rev-vdW-DF2": -0.35, "r²SCAN+rVV10": -0.42, "optB88-vdW": -0.3, "RPBE": -0.28}}, "rise_of_the_top_from_the_clean_face_eV": {"rev-vdW-DF2": 0.99, "r²SCAN+rVV10": 1.02, "optB88-vdW": 0.91, "RPBE": 1.59, "range": "0.68 eV, 60% of their mean size (0.11 eV without RPBE)", "signs": "agree"}, "entrance": "PET-MAD pressed the molecule through the layer onto the slab and lifted it off in several ways, and DFT relaxed only the highest point of the lowest one or two, with the height of its centre held and springs that keep its bonds from stretching far, which can raise it. A point whose layer then moved by over 0.8 Å is passed over, so the easiest way in may be lower. It lay 4.1 Å from the slab, and at -0.28 eV against the free molecule in rev-vdW-DF2. So no clear barrier over the gas was seen, but the potential may hide one further in. The layer moved by up to 0.3 Å in that relaxation, so a point further in may lie higher.", "rates": {"about": "By transition-state theory, at kT/h over the highest in free energy of the top and the two sides, with no tunnelling, diffusion or count of equivalent paths. Where two fragments meet, a constant is per site, and is to be multiplied by both coverages. The adsorbate's atoms vibrate harmonically on a rigid slab, with imaginary modes and those under 50 cm⁻¹ raised to that, which understates the entropy of what is loosely bound. They leave out the layer's own vibrations and the entropy of its arrangements.", "°C": [200, 300, 400], "forward": {"rev-vdW-DF2_zero_point_change_to_the_top_eV": 0.02, "rev-vdW-DF2_prefactor_over_the_top_at_300_°C_per_s": "1.4e+10", "log10_rate_constant_per_s": {"rev-vdW-DF2": [2.8, 4.0, 4.9], "r²SCAN+rVV10": [3.3, 4.4, 5.2], "optB88-vdW": [2.0, 3.3, 4.3], "RPBE": [-6.0, -3.2, -1.3], "range": [9.3, 7.6, 6.5], "range_without_RPBE": [1.3, 1.1, 0.9]}}, "backward": {"rev-vdW-DF2_zero_point_change_to_the_top_eV": 0.0, "rev-vdW-DF2_prefactor_over_the_top_at_300_°C_per_s": "2.6e+12", "log10_rate_constant_per_s": {"rev-vdW-DF2": [0.7, 2.7, 4.2], "r²SCAN+rVV10": [0.6, 2.7, 4.1], "optB88-vdW": [0.5, 2.6, 4.1], "RPBE": [-0.5, 1.8, 3.4], "range": [1.2, 0.9, 0.8], "range_without_RPBE": [0.2, 0.1, 0.1]}}, "from_the_gas": {"about": "Of an ideal gas that is trapped at every collision, and then either leaves or takes this step, on 15 sites a nm². It assumes a free way to where the path begins, which may be a ready hole in the layer, so the real chance may be orders of magnitude lower.", "collisions_per_site_and_s_at_10_Pa": [9500.0, 8600.0, 8000.0], "log10_chance_per_collision_if_the_way_in_is_free": {"rev-vdW-DF2": [-9.0, -8.6, -8.3], "r²SCAN+rVV10": [-8.0, -7.7, -7.6], "optB88-vdW": [-8.3, -8.0, -7.8], "RPBE": [-25.7, -22.4, -20.0], "range": [17.7, 14.7, 12.4], "range_without_RPBE": [1.0, 0.9, 0.7]}}}, "in_rev-vdW-DF2": {"apart": {"Al(CH3)3*": "it lies clear of the slab", "Al(CH3)2*": "Al to 2 Al and 1 Sc; C to 1 Sc", "CH3*": "C to 1 Al and 1 Sc; H to 1 Sc"}, "along_the_path": {"before": {"eV_against_the_top_on_the_structures_mesh": -0.54, "parting_Al1–C10_Å": 2.0, "bonded": "Al to 1 Sc; C to 1 Sc"}, "top": {"eV_against_the_top_on_the_structures_mesh": 0.0, "parting_Al1–C10_Å": 2.35, "bonded": "Al to 1 Al and 1 Sc; C to 1 Sc; C to 1 Al and 1 Sc"}, "after": {"eV_against_the_top_on_the_structures_mesh": -0.39, "parting_Al1–C10_Å": 3.33, "bonded": "Al to 2 Al and 1 Sc; C to 1 Sc; C to 1 Al and 1 Sc"}}, "at_the_top": {"bonds_to_the_slab_Å": {"Al1–Al(s)": [2.73], "Al1–Sc(s)": [2.77], "C6–Sc(s)": [2.77], "C10–Al(s)": [2.26], "C10–Sc(s)": [2.8]}, "own_bonds_Å": {"Al1–C2": 1.99, "Al1–C6": 2.02, "Al1–C10": 2.35}, "bader_charge_e": -0.83, "bader_charges_e": {"Al1": 1.46, "C2": -0.7, "C6": -0.73, "C10": -0.79}, "work_function_eV": {"the_layer_alone": 4.02, "with_it": 4.0}, "wavenumbers_cm-1": "44i 100 125 132 156 160 198 220 245 275 304 311 420 522 541 576 579 624 637 664 717 1188 1203 1204 1354 1364 1397 1402 1408 1414 2804 2817 2890 2925 2929 2985 2987 3010 3044", "to_the_nearest_spectators_Å": ["H12–H(l) 1.98", "H13–H(l) 2.11", "H9–H(l) 2.13"], "structure_Å": "Al1 0.00 0.00 1.17; C2 -0.77 -0.22 2.99; H3 0.09 -0.20 3.69; H4 -1.36 -1.12 3.20; H5 -1.39 0.65 3.25; C6 1.58 1.21 1.53; H7 2.39 1.50 0.82; H8 2.09 0.69 2.36; H9 1.19 2.16 1.93; C10 1.64 -1.65 0.85; H11 2.59 -1.11 0.98; H12 1.93 -2.72 0.78; H13 1.14 -1.64 1.85; Sc(s) 1.54 0.35 -1.10; Al(s) -1.29 -0.49 -1.18; Al(s) 0.92 -2.46 -1.12; H(l) 3.55 -3.51 1.61; H(l) -0.04 -3.40 1.87; H(l) 0.65 4.11 1.27"}}, "notes": ["Al(CH3)3* is bound differently on the clean face (Al to 2 Al and 1 Sc; C to 1 Sc; H to 1 Sc), so the two faces' values are of unlike states.", "Some of the clean face's values are from a cell of another width.", "In RPBE the reactant lies above the free molecule at this structure, so barriers and rates from that state mean little there."], "notes_on_the_results": {"doubts": ["Al(CH3)3*, with the layer, moves an atom of the slab by about 1.32 Å, so it doesn't simply lie on the face as that was cut.", "Al(CH3)2*, with the layer, moves an atom of the slab by about 1.31 Å, so it doesn't simply lie on the face as that was cut.", "CH3*, with the layer, moves an atom of the slab by about 1.33 Å, so it doesn't simply lie on the face as that was cut.", "The top, with the layer, moves an atom of the slab by about 1.34 Å, so it doesn't simply lie on the face as that was cut."]}, "run_times": ["a search for a fragment's layers with the learned potential PET-MAD (192 atoms): 4,096 s on 16 vCPUs (AMD EPYC).", "anneals by molecular dynamics, and relaxations with a learned potential, and not DFT (172 atoms): 144 s on one shared H100.", "relaxations with a learned potential, and not DFT (172 atoms): 4 s on one shared H100.", "rev-vdW-DF2 relaxation of a slab in our DFT code, 5 runs (172 atoms): 231 to 476 s each on 16 vCPUs (AMD EPYC, Intel Xeon).", "rev-vdW-DF2 single point on a slab in our DFT code, with a search for lower electronic states, 3 runs (172 to 185 atoms): 57 to 169 s each on 16 vCPUs (AMD EPYC, Intel Xeon).", "a search for a fragment's poses with the learned potential PET-MAD (125 atoms): 1,780 s on 16 vCPUs (AMD EPYC).", "a search for a step's saddles with the learned potential PET-MAD, 2 runs (125 to 185 atoms): 1,200 to 2,788 s each on 16 vCPUs (AMD EPYC, Intel Xeon).", "a search for a fragment's poses among spectators with the learned potential PET-MAD (185 atoms): 4,379 s on 16 vCPUs (Intel Xeon).", "rev-vdW-DF2 search for a saddle and its ends in our DFT code, with the learned potential PET-MAD choosing the steps (185 atoms): 5,024 s on 16 vCPUs (Intel Xeon).", "r²SCAN+rVV10 single point on a slab in our DFT code, with a search for lower electronic states, 2 runs (172 to 185 atoms): 101 to 141 s each on 16 vCPUs (AMD EPYC).", "optB88-vdW single point on a slab in our DFT code, with a search for lower electronic states, 2 runs (172 to 185 atoms): 45 to 57 s each on 16 vCPUs (AMD EPYC).", "RPBE single point on a slab in our DFT code, with a search for lower electronic states, 2 runs (172 to 185 atoms): 45 to 92 s each on 16 vCPUs (AMD EPYC, Intel Xeon).", "rev-vdW-DF2 force constants of an adsorbate by finite differences in our DFT code, 3 runs (185 atoms): 542 to 1,126 s each on 16 vCPUs (AMD EPYC, Intel Xeon)."]}